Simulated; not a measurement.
{"formula": "AsPO5", "space_group": "C2/c", "property": "elastic stiffness", "method": {"name": "r²SCAN, from the stresses under strains of about 1% with the atoms relaxed, at 0 K", "program": "dft", "known_error": "In our tests of r²SCAN on semiconductors and insulators without moments, the bulk modulus was typically 6% from the measured one (167 crystals), and the shear modulus 4%, mostly too high (57)."}, "notes": ["The constants are the independent ones, in Voigt's notation, with x along a and y in the plane of a and b.", "The first three moduli are a polycrystal's, as Hill's means of Reuss's and Voigt's bounds, and they give the sound speeds and the Debye temperature. The hydrostatic bulk modulus is a single crystal's, in the limit of zero pressure. The minimum conductivity is Cahill's estimate of what vibrations alone would carry in the same solid fully disordered, at high temperature, and isn't the crystal's.", "An elastically stable crystal can still have unstable vibrations.", "The remaining notes are on the crystal's structure and ground state.", "The gap in r²SCAN is typically 20 to 30% too narrow, by our tests."], "structure": {"cell": {"a": 6.379, "b": 7.843, "c": 6.536, "beta": 114.58}, "sites": [["As", "4a", 0, 0, 0], ["P", "4e", 0, 0.3256, 0.25], ["O", "4e", 0, 0.9145, 0.25], ["O", "8f", 0.1001, 0.2118, 0.1201], ["O", "8f", 0.1912, 0.439, 0.4137]], "relaxed_in": "r²SCAN", "starting_structure": "a calculated one from the Alexandria database"}, "values": {"bulk_modulus_GPa": 135, "shear_modulus_GPa": 80.0, "young_modulus_GPa": 200, "poisson_ratio": 0.25, "elastically_stable": true, "elastic_constants_GPa": {"C11": 168, "C12": 101, "C13": 78.3, "C22": 238, "C23": 76.4, "C33": 348, "C44": 56.7, "C55": 142, "C66": 77.4, "C15": 25.8, "C25": 35.5, "C35": -21.8, "C46": 12.1}, "density_g_per_cm3": 4.15, "hydrostatic_bulk_modulus_GPa": 130, "bulk_modulus_bounds_GPa": [130, 141], "shear_modulus_bounds_GPa": [71.6, 88.4], "universal_anisotropy_index": 1.3, "bulk_over_shear_modulus": 1.69, "young_moduli_along_x_y_z_GPa": [116, 170, 296], "linear_compressibilities_along_x_y_z_per_TPa": [4.19, 2.13, 1.4], "longitudinal_sound_speed_km_per_s": 7.63, "transverse_sound_speed_km_per_s": 4.39, "mean_sound_speed_km_per_s": 4.87, "debye_temperature_K": 660, "minimum_lattice_thermal_conductivity_W_per_m_K": 1.9}, "ground_state": {"method": "r²SCAN", "program": "dft", "energy_above_hull_meV_per_atom": 14, "magnetic_order": "none"}, "notes_on_the_results": {"notes": ["The remaining notes are on the crystal's structure and ground state.", "The crystal lies 14 meV per atom above another structure of this formula, a measured one (COD 9012344) in space group P2_12_12_1."]}, "run_times": {"this_property": ["r²SCAN relaxation in a fixed cell for the elastic constants, 9 runs (14 atoms, 144 k-points): from 7 s (1 step) to 21 s (6 steps) on 16 vCPUs (AMD EPYC), summing to 2.1 min."]}}